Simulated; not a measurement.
{"formula": "Sn3IrS8", "space_group": "C2/m", "property": "electric field gradients and quadrupole couplings", "method": {"name": "r²SCAN+rVV10", "program": "dft", "known_error": "These runs use's own PAW data, which differ from the ground state's."}, "notes": ["The gradients are for atoms at rest. Vzz is the tensor's principal value of largest size. A coupling is the size of eQVzz/h, for the isotope's tabulated quadrupole moment Q (Stone, IAEA, INDC(NDS)-0833, 2021). A site's number counts its element's sites in the structure's order.", "Spin–orbit coupling is left out, which can move the gradients at and beside Sn and Ir. In our tests it moved some heavy elements' by next to nothing, and Bi's in Bi₂Se₃ by over half."], "caution": "Some of these results are doubtful; see the notes after them.", "values": {"sites": {"Sn1": {"Vzz_1e21_V_per_m2": -5.61, "asymmetry": 0.81}, "Sn2": {"Vzz_1e21_V_per_m2": -6.89, "asymmetry": 0.36}, "Ir": {"Vzz_1e21_V_per_m2": 7.38, "asymmetry": 0.42, "Vzz_axis": "at 58° to its shortest bond (to S)", "isotope": "191Ir", "quadrupole_coupling_size_MHz": 146, "highest_NQR_line_MHz": 74.9}, "S1": {"Vzz_1e21_V_per_m2": 1.72, "asymmetry": 0.16, "isotope": "33S", "quadrupole_coupling_size_MHz": 2.89, "highest_NQR_line_MHz": 1.45}, "S2": {"Vzz_1e21_V_per_m2": -5.23, "asymmetry": 0.77, "isotope": "33S", "quadrupole_coupling_size_MHz": 8.78, "highest_NQR_line_MHz": 4.8}, "S3": {"Vzz_1e21_V_per_m2": -3.89, "asymmetry": 0.94, "isotope": "33S", "quadrupole_coupling_size_MHz": 6.53, "highest_NQR_line_MHz": 3.72}}}, "structure": {"cell": {"a": 12.724, "b": 7.318, "c": 8.293, "beta": 139.12}, "sites": [["Sn", "2a", 0, 0, 0], ["Sn", "4e", 0.25, 0.25, 0], ["Ir", "2b", 0, 0.5, 0], ["S", "4i", 0.0303, 0, 0.7262], ["S", "4i", 0.4664, 0, 0.2475], ["S", "8j", 0.1986, 0.2678, 0.2448]], "relaxed_in": "r²SCAN+rVV10", "starting_structure": "a calculated one, made by putting other elements into a structure from the Materials Project or the Crystallography Open Database and relaxing it with the learned potential PET-OMat"}, "ground_state": {"method": "r²SCAN+rVV10", "program": "dft", "energy_above_hull_meV_per_atom": 35, "magnetic_order": "none"}, "notes_on_the_results": {"notes": ["By Löwdin's projections in the DFT code, Ir's d orbitals hold 7.74 electrons, and dxy + dx²−y² − (dxz + dyz)/2 − dz² is +0.04, with z along the axis of Vzz. These counts move charge from anions to cations, so they compare only between sites with like neighbours, and to about 0.03 electron. A positive imbalance makes Vzz more positive, but uneven p orbitals, which aren't counted, often outweigh it.", "The gradient at Ir is less sure than the known error says.", "At Sn1, Sn2, S1, S2 and S3, a coarser mesh of k-points may change the gradient by up to a quarter, or by 0.04 × 10²¹ V/m² where it is small.", "Where the asymmetry is near 1, Vzz's sign and axis say little.", "The remaining notes are on the crystal's structure and ground state.", "The ground state's Fermi level lies about 0.3 eV below a gap of about 1.7 eV, with 1 hole between them for every 12 atoms."]}, "run_times": {"this_property": ["r²SCAN+rVV10 single point with electric field gradients (12 atoms, 800 k-points): 2.0 min on 4 vCPUs (Intel Xeon).", "r²SCAN+rVV10 single point with electric field gradients on a coarser k-mesh as a check (12 atoms, 336 k-points): 56 s on 4 vCPUs (Intel Xeon).", "r²SCAN+rVV10 single point (12 atoms, 336 k-points): 25 s on 16 vCPUs (AMD EPYC).", "Together these used 18 vCPU-minutes."]}}